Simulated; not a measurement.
{"formula": "KScHBP2O9", "space_group": "P-1", "property": "dielectric response", "method": {"name": "r²SCAN perturbation theory, at 0 K", "program": "dft", "known_error": "In our tests against measurements, in r²SCAN, electronic permittivities under 5, in transition metals' compounds, were typically 10% off (4 crystals), and static ones under 20 were 4% off (85, mostly measured at room temperature), but no tested crystal was molecular or hydrogen-bonded."}, "notes": ["Harmonic stretches of bonds to H lie several per cent above the real ones.", "Any group that turns in the real crystal, and would add to the static permittivity, is held here in one orientation.", "The indices and the reflectance, at normal incidence, hold well below the gap and above the vibrations, and the polarisability is by Clausius and Mossotti's relation. A single permittivity is a mean over directions, and the single index and the reflectance follow from the mean electronic permittivity. The principal indices are listed lowest first, and the birefringence is their spread.", "Tensors have x along a and y in the plane of a and b, and a Born tensor is that of the atom at its site's listed position, with a row for each direction of the field. An element's sites are numbered in the structure's order.", "The listed frequencies are harmonic, at Γ and transverse, with each degenerate set given once. Stability away from Γ wasn't calculated.", "The remaining notes are on the crystal's structure and ground state.", "The gap in r²SCAN is typically 20 to 30% too narrow, by our tests."], "values": {"static_permittivity": 6.91, "electronic_permittivity": 2.64, "ionic_permittivity": 4.27, "refractive_index": 1.63, "principal_refractive_indices": [1.607, 1.63, 1.639], "birefringence": 0.032, "reflectance_below_the_gap": 0.057, "electronic_polarisability_Å3_per_formula_unit": 15.2, "static_permittivity_tensor": [[6.77, 0.03, 0.1], [0.03, 7.3, -0.28], [0.1, -0.28, 6.66]], "electronic_permittivity_tensor": [[2.66, -0.02, 0], [-0.02, 2.62, -0.05], [0, -0.05, 2.64]], "born_charges_e": [{"site": "K", "mean": 1.22, "tensor": [[1.23, 0.01, 0], [0, 1.23, 0.13], [0, 0.1, 1.2]]}, {"site": "Sc", "mean": 3.88, "tensor": [[4.39, -0.14, -0.02], [0.17, 3.56, -0.4], [0.18, -0.47, 3.69]]}, {"site": "H", "mean": 0.51, "tensor": [[0.4, 0, 0.06], [-0.01, 0.49, 0.14], [-0.02, 0.2, 0.63]]}, {"site": "B", "mean": 2.65, "tensor": [[2.04, -0.25, -0.02], [0.15, 2.95, -0.11], [-0.01, 0.28, 2.97]]}, {"site": "P1", "mean": 3.72, "tensor": [[3.71, 0.38, 0.48], [-0.21, 3.67, 0.17], [-0.25, -0.38, 3.79]]}, {"site": "P2", "mean": 3.68, "tensor": [[3.81, 0.03, -0.49], [-0.24, 3.78, -0.63], [-0.06, -0.2, 3.46]]}, {"site": "O1", "mean": -1.84, "tensor": [[-2.39, 0.82, -0.22], [0.78, -1.76, -0.1], [-0.23, 0.02, -1.36]]}, {"site": "O2", "mean": -1.83, "tensor": [[-2.51, -0.82, 0.53], [-0.75, -1.66, 0.33], [0.54, 0.32, -1.31]]}, {"site": "O3", "mean": -1.42, "tensor": [[-1.2, 0.26, -0.46], [0.31, -1.11, 0.29], [-0.47, 0.08, -1.96]]}, {"site": "O4", "mean": -1.88, "tensor": [[-1.24, -0.07, -0.13], [-0.04, -1.47, 0.59], [-0.02, 0.77, -2.93]]}, {"site": "O5", "mean": -1.77, "tensor": [[-1.13, -0.05, 0.23], [-0.09, -2.79, 0.75], [0.26, 0.55, -1.38]]}, {"site": "O6", "mean": -1.62, "tensor": [[-1.32, 0.32, 0.55], [0.28, -1.35, -0.43], [0.54, -0.65, -2.2]]}, {"site": "O7", "mean": -1.8, "tensor": [[-2.35, -1.03, -0.07], [-0.93, -1.93, -0.04], [0.02, 0.07, -1.13]]}, {"site": "O8", "mean": -1.74, "tensor": [[-1.2, 0, -0.05], [0.03, -1.9, -0.9], [0.05, -0.9, -2.12]]}, {"site": "O9", "mean": -1.76, "tensor": [[-2.23, 0.52, -0.4], [0.55, -1.71, 0.22], [-0.54, 0.21, -1.34]]}], "infrared_active_frequencies_cm-1": [105, 111, 130, 135, 156, 165, 191, 204, 231, 254, 281, 293, 309, 319, 333, 341, 383, 407, 419, 444, 485, 512, 531, 544, 564, 592, 621, 635, 706, 842, 889, 968, 979, 1030, 1042, 1069, 1079, 1110, 1142, 1175, 1253, 3690], "permittivity_that_each_adds": [0.45, 0.31, 0.04, 0.28, 0.05, 0.0, 0.07, 0.03, 0.07, 0.03, 0.37, 0.1, 0.14, 0.45, 0.21, 0.25, 0.04, 0.01, 0.09, 0.09, 0.06, 0.06, 0.11, 0.0, 0.04, 0.07, 0.02, 0.0, 0.01, 0.06, 0.04, 0.17, 0.11, 0.13, 0.04, 0.09, 0.08, 0.02, 0.01, 0.01, 0.03, 0.0], "other_optical_frequencies_cm-1": [73, 94, 99, 105, 122, 128, 143, 156, 168, 178, 202, 220, 244, 265, 287, 296, 330, 350, 358, 363, 417, 428, 452, 483, 517, 519, 549, 564, 611, 614, 637, 684, 874, 914, 956, 1001, 1016, 1031, 1054, 1079, 1102, 1116, 1166, 1240, 3692], "highest_polar_longitudinal_frequency_cm-1": 3697}, "structure": {"cell": {"a": 5.277, "b": 8.327, "c": 8.33, "alpha": 88.69, "beta": 79.77, "gamma": 86.8}, "sites": [["K", "2i", 0.2208, 0.3205, 0.119], ["Sc", "2i", 0.2201, 0.8027, 0.1983], ["H", "2i", 0.0911, 0.8741, 0.5222], ["B", "2i", 0.3909, 0.7289, 0.5613], ["P", "2i", 0.2868, 0.9427, 0.8068], ["P", "2i", 0.3073, 0.426, 0.7015], ["O", "2i", 0.0384, 0.998, 0.7445], ["O", "2i", 0.0614, 0.3646, 0.8], ["O", "2i", 0.2202, 0.8043, 0.4568], ["O", "2i", 0.2212, 0.8264, 0.952], ["O", "2i", 0.2432, 0.6059, 0.6647], ["O", "2i", 0.3732, 0.3387, 0.5353], ["O", "2i", 0.437, 0.0812, 0.8475], ["O", "2i", 0.4691, 0.8467, 0.6679], ["O", "2i", 0.4677, 0.5921, 0.2063]], "relaxed_in": "r²SCAN", "starting_structure": "a measured one from the Crystallography Open Database"}, "ground_state": {"method": "r²SCAN", "program": "dft", "energy_above_hull_meV_per_atom": 0, "magnetic_order": "none"}, "notes_on_the_results": {"notes": ["Of the 4.27 that the ions add to the mean permittivity, 0.45 comes from the vibration at 319 cm⁻¹ (kinetic energy 50% O and 38% Sc), 0.45 from that at 105 cm⁻¹ (85% K) and 0.37 from that at 281 cm⁻¹ (46% Sc and 44% O). The polar vibrations' mean frequency, weighted by what each adds and taken over inverse squares, is 197 cm⁻¹.", "The lowest optical vibration's kinetic energy is 59% O, 13% P, 13% Sc and 11% K, and the highest one's 94% H.", "The structure's symmetry forbids piezoelectricity."]}, "run_times": {"this_property": ["r²SCAN DFPT Γ-point phonons, permittivity and Born charges with their ground state (30 atoms, 32 k-points, further k-points of its own for the field's response): 97 s on 16 vCPUs (Intel Xeon)."]}}